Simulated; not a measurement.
{"formula": "Cs2KPuI6", "space_group": "Fm-3m", "property": "refractive index and optical absorption", "method": {"name": "r²SCAN+rVV10 by independent particles, moved to HSE06's gap, without excitons, local fields, phonons or spin–orbit coupling", "program": "dft", "known_error": "We have no test on magnets, and in our tests on 54 other crystals with direct gaps over 1.2 eV, it missed the refractive index measured below the gap by 3% on average."}, "notes": ["Spin–orbit coupling, which is left out, splits a partly filled f shell, and may change the gap and this spectrum markedly.", "The onsets share the error of HSE06's gap. We have no test on such magnets, and in our tests on four magnetic dioxides of actinides HSE06 missed the measured gap by 0.3 eV on average.", "The remaining notes are on the crystal's structure and ground state.", "A partly filled 5f shell has several states in r²SCAN, and a calculation can end in one that is up to 0.1 eV per atom above the lowest, with another gap and another ranking of the magnetic orders.", "r²SCAN puts the filled 5f levels of plutonium too high and the empty ones too low, so the real gap may be much wider than r²SCAN's, as it was by 1.5 to 2 eV in our tests of three dioxides.", "r²SCAN+rVV10 can choose the wrong magnetic order, or give one to a crystal that really has none."], "caution": "Some of these results are doubtful; see the notes after them.", "structure": {"cell": {"a": 12.646}, "sites": [["Cs", "8c", 0.25, 0.25, 0.25], ["K", "4a", 0, 0, 0], ["Pu", "4b", 0.5, 0.5, 0.5], ["I", "24e", 0.2582, 0, 0]], "relaxed_in": "r²SCAN+rVV10", "starting_structure": "a guess, made by putting other elements into another crystal's structure, and relaxing or resizing it with learned potentials"}, "values": {"refractive_index_at_long_wavelengths": 1.74, "electronic_permittivity": 3.02, "refractive_index_at_589_nm": 1.77, "abbe_number": 30, "onset_of_direct_absorption_at_1_per_μm_eV": 4.16, "onset_above_band_gap_eV": 1.06, "onset_of_direct_absorption_at_10_per_μm_eV": 5.36, "direct_absorption_at_589_nm_per_μm": 0, "efficiency_of_an_ideal_solar_cell_0.5_μm_thick_by_direct_absorption_percent": 0.4}, "ground_state": {"method": "r²SCAN+rVV10", "program": "dft", "energy_above_hull_meV_per_atom": 51, "magnetic_order": "antiferromagnetic"}, "notes_on_the_results": {"notes": ["Every transition is moved up by 2.04 eV, which makes the least direct gap 3.12 eV, as in HSE06. The band gap in HSE06 is 3.10 eV, and without phonons nothing is absorbed between the two.", "The transition across r²SCAN+rVV10's least direct gap is forbidden or nearly so: its Kane energy 2|p|²/m is under 0.01 eV. No transition at that point up to 3.0 eV higher has a mean Kane energy of 1 eV.", "Direct absorption that is under 1 per μm, but can still matter in a thick piece, begins at the least direct gap of 3.12 eV.", "Some polarisation reaches 1 per μm at 3.36 eV, but from 3.40 to 4.14 eV none does, and only at 4.19 eV do they all. In between, the strongest absorption falls back to 0.00 per μm, at 3.80 eV.", "Up to 10 eV, the mean ε₂, smoothed by 0.1 eV, has 5 peaks, of which the lowest in energy and the most prominent are 0.34 at 4.4 eV, 2.9 at 6.8 eV, 4.4 at 8.4 eV and 5.3 at 9.4 eV.", "Sunlight (AM1.5G) offers 1.4 mA/cm² above the band gap of 3.10 eV, of which a film 500 nm thick on a mirror, with no reflection at its front, absorbs 0.2. With only the radiative loss of a perfect absorber with that gap, a film's efficiency would be 0.4%. That is as uncertain as the absorption near the edge.", "The shift exceeds the gap that it corrects, so the strength of the absorption near the edge is uncertain. Where that absorption is strong, the index is uncertain too, even at long wavelengths. In a magnet one shift for all transitions is crude, and those within an ion's own shell, which colour many such crystals, are missing. Its magnetic order, with its orbitals, has less symmetry than the given structure, and so adds to any difference between polarisations. Domains, or warmth, would average that part out. With Pu, spin–orbit coupling could lower the edge by anything from almost nothing to about 1.2 eV, and no value from this spectrum is corrected for that. If p, d or f levels of Pu and I form a band edge, spin–orbit coupling mixes them, which can brighten a weak or forbidden transition, though not one that parity forbids, and can shrink the spread between polarisations. r²SCAN+rVV10 misplaces the f levels of Pu, so the transitions from or to them are unreliable.", "The order of its spins splits polarisations that the given structure makes alike, so the spread of the onsets is unsure, and the birefringence may owe something to that order.", "A weaker band lies below the main absorption, and the onset at 1 per μm may be either's.", "The remaining notes are on the crystal's structure and ground state.", "The ground state's moments on plutonium are the spins alone, without the orbital moments that spin–orbit coupling brings. The real moments on plutonium, and their order, may be quite different, or they may vanish.", "Against the structure on which the magnetic orders were first compared, the lowest one's relaxation strains the crystal by up to 1.4%."]}, "run_times": {"this_property": ["HSE06 single point with band energies, 2 runs (20 atoms, 4 k-points, bands at 3 k-points, spin-polarised): 4.4 to 4.5 min each on 32 vCPUs (Intel Xeon).", "PBEsol+U single point, 2 runs (20 atoms, 4 k-points, spin-polarised): 36 to 70 s each on 4 vCPUs (Intel Xeon).", "PBEsol+U search for the lowest filling of the orbitals (20 atoms, 4 k-points, spin-polarised, light settings): 3.3 min on 4 vCPUs (Intel Xeon).", "r²SCAN+rVV10 single point with independent-particle optics, 2 runs (20 atoms, 36 k-points, spin-polarised): 3.5 min (1 k-point for the optics, 63 empty bands) and 76 min (187 empty bands, k·p interpolation between the k-points) on 16 vCPUs (Intel Xeon).", "Together these used 26 vCPU-hours."]}}